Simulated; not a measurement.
{"formula": "Bi3SbO7", "space_group": "P-1", "property": "dielectric response", "method": {"name": "r²SCAN perturbation theory, at 0 K", "program": "dft", "known_error": "In our tests of r²SCAN on salts of Pb or Bi, without spin–orbit coupling, the static permittivity was typically 17% from the measured one and up to 68% (12 crystals), and no electronic permittivity under 10 was compared with a measurement."}, "notes": ["The indices and the reflectance, at normal incidence, hold well below the gap and above the vibrations, and the polarisability is by Clausius and Mossotti's relation. A single permittivity is a mean over directions, and the single index and the reflectance follow from the mean electronic permittivity. The principal indices are listed lowest first, and the birefringence is their spread.", "Tensors have x along a and y in the plane of a and b, and a Born tensor is that of the atom at its site's listed position, with a row for each direction of the field. An element's sites are numbered in the structure's order.", "The listed frequencies are harmonic, at Γ and transverse, with each degenerate set given once. Stability away from Γ wasn't calculated.", "The remaining notes are on the crystal's structure and ground state.", "With spin–orbit coupling a gap in r²SCAN is usually too narrow, so it needn't be nearer the real one than the gap without."], "caution": "Some of these results are doubtful; see the notes after them.", "structure": {"cell": {"a": 6.643, "b": 7.032, "c": 7.62, "alpha": 73.5, "beta": 89.24, "gamma": 75.84}, "sites": [["Bi", "2i", 0.2611, 0.543, 0.3678], ["Bi", "2i", 0.2647, 0.4962, 0.8777], ["Bi", "2i", 0.4883, 0.009, 0.2557], ["Sb", "1a", 0, 0, 0], ["Sb", "1b", 0, 0, 0.5], ["O", "2i", 0.0942, 0.9279, 0.2687], ["O", "2i", 0.1118, 0.7026, 0.6189], ["O", "2i", 0.1141, 0.7017, 0.0355], ["O", "2i", 0.2738, 0.0576, 0.524], ["O", "2i", 0.2741, 0.0499, 0.9424], ["O", "2i", 0.4703, 0.3775, 0.1839], ["O", "2i", 0.4722, 0.3381, 0.6371]], "relaxed_in": "r²SCAN", "starting_structure": "a measured one from the Crystallography Open Database"}, "values": {"static_permittivity": 37.5, "electronic_permittivity": 5.29, "ionic_permittivity": 32.2, "refractive_index": 2.3, "principal_refractive_indices": [2.235, 2.297, 2.368], "birefringence": 0.134, "reflectance_below_the_gap": 0.155, "electronic_polarisability_Å3_per_formula_unit": 23.2, "static_permittivity_tensor": [[21.4, -7.7, 4.4], [-7.7, 37.9, 1.9], [4.4, 1.9, 53.2]], "electronic_permittivity_tensor": [[5.04, -0.11, 0.02], [-0.11, 5.26, 0.11], [0.02, 0.11, 5.57]], "born_charges_e": [{"site": "Bi1", "mean": 4.32, "tensor": [[3.75, -0.57, 0.22], [-0.59, 4.19, 0.41], [0.26, 0.46, 5.02]]}, {"site": "Bi2", "mean": 4.12, "tensor": [[3.9, -0.24, 0.08], [-0.36, 3.5, 0.42], [0.08, 0.4, 4.97]]}, {"site": "Bi3", "mean": 4.69, "tensor": [[4.07, 0.49, -0.34], [0.38, 5.01, 0.08], [-0.26, 0.08, 5.01]]}, {"site": "Sb1", "mean": 5.42, "tensor": [[5.8, -0.38, 0.61], [-0.14, 5.26, -0.75], [0.01, -0.36, 5.2]]}, {"site": "Sb2", "mean": 5.41, "tensor": [[6.04, -0.71, -0.23], [-0.34, 5.63, 0.35], [0, -0.07, 4.56]]}, {"site": "O1", "mean": -2.69, "tensor": [[-2.26, 0.47, -0.19], [0.22, -2.45, -0.33], [-0.13, -0.3, -3.37]]}, {"site": "O2", "mean": -2.6, "tensor": [[-1.78, 0.72, -0.39], [0.38, -2.72, 0.27], [-0.33, 0.67, -3.3]]}, {"site": "O3", "mean": -2.64, "tensor": [[-1.87, 0.68, -0.07], [0.44, -3.35, -0.26], [0.09, -0.62, -2.69]]}, {"site": "O4", "mean": -2.56, "tensor": [[-3.32, -0.1, -0.28], [-0.17, -1.62, -0.5], [-0.59, -0.27, -2.76]]}, {"site": "O5", "mean": -2.56, "tensor": [[-3.16, 0.13, 0.45], [0.15, -1.85, -0.27], [0.79, -0.48, -2.66]]}, {"site": "O6", "mean": -2.76, "tensor": [[-2.75, -0.48, 0.25], [-0.03, -2.93, -0.19], [0.29, -0.2, -2.58]]}, {"site": "O7", "mean": -2.74, "tensor": [[-2.48, -0.57, 0.07], [-0.19, -3.23, 0.56], [-0.22, 0.48, -2.51]]}], "infrared_active_frequencies_cm-1": [45, 59, 66, 83, 97, 115, 120, 129, 140, 166, 174, 193, 214, 228, 232, 249, 270, 289, 291, 312, 322, 327, 357, 374, 383, 445, 487, 517, 580, 616, 636, 651, 664], "permittivity_that_each_adds": [6.76, 2.91, 0.71, 4.24, 1.92, 0.56, 1.29, 0.41, 0.44, 2.93, 1.48, 0.25, 1.18, 1.08, 0.99, 0.06, 0.14, 1.25, 0.82, 0.54, 0.08, 0.22, 0.59, 0.18, 0.28, 0.1, 0.03, 0.12, 0.25, 0.03, 0.2, 0.19, 0.01], "other_optical_frequencies_cm-1": [49, 58, 74, 82, 95, 104, 127, 135, 143, 149, 162, 211, 231, 245, 253, 286, 302, 328, 342, 354, 361, 399, 416, 475, 534, 541, 549, 618, 706, 743], "highest_polar_longitudinal_frequency_cm-1": 712}, "ground_state": {"method": "r²SCAN", "program": "dft", "energy_above_hull_meV_per_atom": 0, "magnetic_order": "none"}, "notes_on_the_results": {"notes": ["The k-mesh may be coarse for the vibrations. It wasn't refined further, since a small error in their forces would change the static permittivity by under 4%.", "Of the 32.2 that the ions add to the mean permittivity, 6.76 comes from the vibration at 45 cm⁻¹ (kinetic energy 88% Bi), 4.24 from that at 83 cm⁻¹ (63% Bi, 22% Sb and 14% O) and 2.93 from that at 166 cm⁻¹ (48% O, 28% Bi and 24% Sb). The polar vibrations' mean frequency, weighted by what each adds and taken over inverse squares, is 76 cm⁻¹.", "The lowest optical vibration's kinetic energy is 88% Bi, and the highest one's 99% O.", "The structure's symmetry forbids piezoelectricity.", "The remaining notes are on the crystal's structure and ground state.", "Without spin–orbit coupling, a wide gap in r²SCAN of an oxide of Bi is typically within about 10% of the measured edge of absorption."]}, "run_times": {"this_property": ["r²SCAN DFPT Γ-point phonons, permittivity and Born charges with their ground state (22 atoms, 48 k-points, further k-points of its own for the field's response): 2.1 min on 16 vCPUs (AMD EPYC)."]}}